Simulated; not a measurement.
{"formula": "LaPt2As2", "space_group": "P4/nmm", "property": "optical response and colour of a metal", "method": {"name": "r²SCAN", "program": "dft", "known_error": "In our tests on 21 metals, its reflectance near 633 nm missed the measured one by 4 percentage points in the median, but by 19 to 28 in copper, TiN and AuAl₂, and in an earlier test by 38 in VN."}, "notes": ["The spectrum is that of independent particles, without local fields or spin–orbit coupling. The free electrons' damping isn't calculated, but taken as 0.1 eV. The transitions between bands are smeared by 0.1 eV, and their lifetimes, which would smooth peaks and dips, are left out.", "A reflectance is a flat surface's at normal incidence, and the colour is that of its mirror reflection in daylight. They and ε are means over polarisations. The film is free-standing and has that mean ε, and the sunlight is AM1.5G. The sphere is far smaller than the wavelength, and a value for a range is a mean over photon energy.", "r²SCAN misplaces the f levels of La, so the transitions from or to them are unreliable.", "The lowest plasmon is taken as the first energy at which ε₁ rises through zero with an ε₂ under 2, or under 5 if that zero is sharp. The strongest peak of energy loss can lie far higher. Over 8 eV ε₁ often grazes zero, so the plasmon can be many eV wide, and another zero could have counted. Its energy hasn't been tested against measurement."], "values": {"unscreened_plasma_energy_of_free_electrons_eV": 3.9, "least_unscreened_plasma_energy_over_polarisations_eV": 2.67, "polarisation_of_plasmon_and_onset": "across c", "lowest_plasmon_eV": 13.38, "interband_onset_eV": null, "reflectance_percent": {"450 nm": 46, "550 nm": 44, "633 nm": 45, "650 nm": 45}, "permittivity_at_633_nm": {"ε1": 3.7, "ε2": 15}, "interband_ε2": {"0.5 eV": 42, "0.75 eV": 43, "1 eV": 35, "1.25 eV": 21, "1.5 eV": 14, "2 eV": 15, "3 eV": 12, "5 eV": 8.6}, "colour_CIELAB": {"L*": 73, "a*": 1, "b*": -1, "C*": 1}, "sunlight_absorbed_by_an_opaque_piece_percent": 47, "daylight_through_a_10_nm_film_percent": 30, "width_of_hyperbolic_range_eV": 0.0, "absorption_of_a_small_sphere_in_water_um2_per_um3": {"400 to 700 nm": 16, "700 to 1350 nm": 7.4}, "mean_interband_ε2_from_800_to_2500_nm": 31}, "structure": {"origin_choice": 2, "cell": {"a": 4.507, "c": 9.755}, "sites": [["La", "2c", 0.25, 0.25, 0.2481], ["Pt", "2a", 0.75, 0.25, 0], ["Pt", "2c", 0.25, 0.25, 0.6162], ["As", "2b", 0.75, 0.25, 0.5], ["As", "2c", 0.25, 0.25, 0.8708]], "relaxed_in": "r²SCAN", "starting_structure": "a calculated one from the Alexandria database"}, "ground_state": {"method": "r²SCAN", "program": "dft", "energy_above_hull_meV_per_atom": 70, "magnetic_order": "none"}, "notes_on_the_results": {"notes": ["The free electrons' plasma energy is 3.90 eV (4.4 across c and 2.7 along c). The plasmon is given for light polarised across c, where the crystal conducts best. That polarisation's ε₁ first rises through zero at 1.53 eV, but with an ε₂ of 16 that is too damped to count as a plasmon. The lowest zero that is sharp, or has little loss, is the plasmon at 13.38 eV.", "For light polarised across c, the ε₂ of the transitions between bands is already over 1 at 0.3 eV, the lowest energy that is looked at, so no onset is given. A clear window, in which it stays under 1 just above the plasmon, is looked for only where the plasmon lies under 5 eV.", "At 633 nm, depending on the polarisation, it reflects 46% across c and 42% along c, a contrast of 5 points by the unrounded values.", "The absorption of a small sphere of it in water has no strong, clear peak between 0.5 and 5 eV, but rises to 48 μm² per μm³ by 5 eV. The sphere's plasmon needs ε₁ near −3.5 and a small ε₂.", "From 0.45 eV to 1.01 eV, ε₁ is negative for one polarisation and positive for another, and that is the widest of several such stretches. But to count as hyperbolic it has to be larger in size than ε₂ in both, and no such range is 0.05 eV wide. Within that stretch it comes nearest at 0.75 eV, where ε is −25 + 47i across c and 25 + 46i along c."]}, "run_times": {"this_property": ["r²SCAN single point with independent-particle optics (10 atoms, 294 k-points, 147-point k-mesh for the optics, 180 bands, k·p interpolation between the k-points): 2.8 min on 4 vCPUs (Intel Xeon)."]}}